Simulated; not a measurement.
{"formula": "Li3NbO4", "space_group": "I-43m", "property": "point defect", "of": {"defect": "Ti on Nb's site"}, "method": {"name": "r²SCAN supercell at one k-point, searched from several starting structures in PBEsol, relaxed in VASP, given its energies by single points in our DFT code, corrected for its size, and set against HSE06's band edges, with VASP's changes of energy in a larger supercell of 256 atoms", "program": "VASP 6.6.1 for the supercells' structures, with our DFT code for their energies, our DFT code for the band edges and the permittivity, and pydefect 0.10.1 for the correction", "known_error": "Twenty-four acceptors' levels were 0.26 eV from measured ones on average, and mostly too deep; formation energies were 0.5 eV off for Schottky and Frenkel pairs, nearly all in halides, and a like calculation of neutral oxygen vacancies was 0.8 eV off; those tests had no larger supercell, with which 21 acceptors' error fell from 0.22 to 0.16 eV. All those tests but the oxygen vacancies' had VASP's energies for the supercells, and not our DFT code's. The cells weren't relaxed again in our DFT code, which would usually change the energies only slightly. A capture's relaxation and emission peak are more sensitive to that."}, "notes": ["Where Ti has a partly filled d or f shell, its levels are less sure, since r²SCAN misplaces such a shell.", "The remaining notes are on the crystal's structure and ground state.", "In a wide-gap oxide of Ti, V, Nb, Ta, Mo or W, the gap in r²SCAN is typically 0 to 15% below the measured edge of absorption, by our tests."], "caution": "Some of these results are doubtful; see the notes after them.", "values": {"host_band_gap_eV": 5.51, "stable_charges": [2, 1, -1], "transition_levels": [{"charges": "+2/+1", "above_valence_band_eV": 0.91, "below_conduction_band_eV": 4.6}, {"charges": "+1/-1", "above_valence_band_eV": 1.25, "below_conduction_band_eV": 4.26}], "formation_energy_with_fermi_level_at_valence_band_top_eV": {"+2": -0.66, "+1": 0.26, "0": 1.64, "-1": 2.75}, "formation_energy_with_fermi_level_in_mid_gap_eV": 0.0, "growth_for_these_energies": {"favours_the_defect": "most", "chemical_potentials_from_elements_at_0_K_eV": {"Ti": -8.83, "Nb": -8.97}, "in_equilibrium_with": ["O₂ gas at 1000 K and 1 bar", "solid Li₈Nb₂O₉ from the Materials Project", "solid Li₂TiO₃ from the Materials Project"]}, "unpaired_electrons": {"+2": 1, "+1": 0, "-1": 0}, "capture_of_a_carrier": {"charge_before": 0, "captures": "electron", "zero_phonon_line_eV": 4.4, "relaxation_energy_eV": 1.05, "mean_phonon_energy_meV": 69, "huang_rhys_factor": null, "classical_barrier_to_nonradiative_capture_eV": null, "emission_peak_if_radiative_eV": 3.35, "emission_width_at_300_K_eV": 0.68}}, "structure": {"cell": {"a": 8.397}, "sites": [["Li", "24g", 0.1211, 0.1211, 0.3937], ["Nb", "8c", 0.3594, 0.3594, 0.3594], ["O", "8c", 0.1134, 0.1134, 0.1134], ["O", "24g", 0.123, 0.123, 0.6372]], "relaxed_in": "r²SCAN", "starting_structure": "a measured one from the Crystallography Open Database"}, "ground_state": {"method": "r²SCAN", "program": "our DFT code", "energy_above_hull_meV_per_atom": 0, "magnetic_order": "none"}, "notes_on_the_results": {"notes": ["Charges from +3 to −1 were calculated, in a supercell of 128 atoms whose images lie 11.9 Å apart. There, at one mean-value k-point, away from Γ, VASP relaxed 26 defect structures with PBEsol, and then, with r²SCAN, the best at each charge that the defect held. A relaxation stops, often at its first step in the second functional, once it is predicted to gain under 4 meV more in the first or 8 meV in the second, and that gain is counted. One that runs out of steps may have up to 50 meV left. The size correction (after Kumagai and Oba) uses a static permittivity of 17.3.", "Aligned by the mean electrostatic potential, HSE06's valence-band top lies 0.73 eV below r²SCAN's, and its conduction-band bottom 0.32 eV above r²SCAN's, whose gap is 4.47 eV with the supercell's settings. Unless it is said below, a deep level stays put while those edges move, so its depth changes by that edge's shift.", "The formation energies and levels are from single points in our DFT code with r²SCAN, at the same k-point, on the structures that VASP relaxed: the perfect cell's and the defect's at charges of +3, +2, +1, 0 and −1. The elements' energies are our DFT code's too, as the chemical potentials are. The structures, the spins, the orbitals that decide which states count, the changes in the larger supercell and the relaxation that follows a capture are VASP's. So are r²SCAN's own gap and band edges above, and the energy by which the perfect crystal traps a carrier, which therefore compares only roughly with the energies here.", "With r²SCAN, VASP also relaxed the states that are stable or nearly so in a larger supercell, of 256 atoms whose images lie 14.5 Å apart, and corrected them likewise. That changed their energies by −0.06 eV at +2, −0.02 eV at +1, +0.01 eV at 0 and +0.02 eV at −1. The results include those changes, while the structures, the relaxation that follows a capture and any other state's energy are the first cell's. Counting from the valence-band top, the first cell alone gave (+2/+1) at 0.88 eV; (+1/−1) at 1.23 eV.", "The level (+1/−1) takes more than one electron at once (negative U), and there the charge 0 lies 0.14 eV higher.", "At a charge of −1, it has 6 O at 1.84 to 2.18 Å, where Nb had 6 O at 1.88 to 2.16 Å. At a charge of +1, it has 6 O at 1.79 to 2.24 Å, where Nb had 6 O at 1.88 to 2.16 Å, and lies 0.4 Å off the site, and two O have formed a bond of 1.53 Å. At a charge of +2, with one unpaired electron and 82% of the atoms' spin on two O, it has 6 O at 1.80 to 2.12 Å, where Nb had 6 O at 1.88 to 2.16 Å, and lies 0.5 Å off the site, and 2 O atoms have moved 0.8 Å off their sites, and two O have formed a bond of 1.35 Å.", "At a charge of 0 the defect can capture an electron from the conduction-band bottom, which frees 4.40 eV. The atoms then move, by 1.4 amu^½ Å in mass-weighted distance, and give 1.05 eV to phonons, so the emission peaks at 3.35 eV. Of that relaxation, 0.39 eV is the correction for the cell's size, mostly for the ions' polarisation beyond it. The motion and its forces are only those within the cell. By the forces that set off that motion, the phonons' mean energy is 69 meV. That makes the band 0.63 eV wide at half its height in the cold, and 0.68 eV at 300 K. The classical barrier to capture and the Huang–Rhys factor are too sensitive to the small forces that were left on the initial structure to be given. Any error in HSE06's gap passes into these energies. This capture is at the level (0/−1), 1.11 eV above the valence-band top and 4.40 eV below the conduction-band bottom. That isn't among the levels above, since the state at a charge of 0 misses being stable by 0.14 eV where it comes nearest. In that state, with one unpaired electron and 47% of the atoms' spin on one O, it has 6 O at 1.81 to 2.17 Å, where Nb had 6 O at 1.88 to 2.16 Å. Stiff modes rule the phonons' mean energy, so a Huang–Rhys factor made from it would be a lower bound. This isn't the light of a transition within Ti's own d or f shells, which wasn't calculated. The electron is taken from its band's edge, though by this method it first traps itself in this crystal, by 0.64 eV, which would lower the zero-phonon line by as much. In our tests in GaN, this method's emission peaks were 0.15 to 0.9 eV too low.", "With the Fermi level at the valence-band top, the formation energy is 0.74 eV at a charge of +3. By these runs that charge is never stable, and in a larger cell the defect may not keep it.", "O₂ is taken as no richer than at 1000 K and 1 bar, and all else is at 0 K. With the Fermi level less than 0.33 eV above the valence-band top, or less than 2.76 eV below the conduction-band bottom, its energy is below zero, so it would form until it had pushed the Fermi level back.", "By this method, the last hole at a charge of +2 is bound hardly more deeply, if at all, than one that traps itself in the perfect crystal, which gains 0.74 eV with its self-interaction avoided. So it may belong or pass to the host, and that charge may not be stable. This Ti has no valence electron left to give once the defect's charge is −1, so at +1 the further holes are on the host's atoms. Only the nearest neighbours are listed, so longer bonds may be left out. In such a compound of Nb, HSE06's gap may be too wide as well as too narrow, and the levels' depths err with it. The edges' error also passes into the formation energies of charged states, and of those with a shallow or localised carrier."]}, "run_times": {"this_property": ["Our DFT code, r²SCAN single point, 7 runs: from 11 s (32 atoms, 32 k-points) to 1.7 min (128 atoms, 1 k-point, spin-polarised, charged cell) on 4 vCPUs, summing to 7.4 min.", "Our DFT code, HSE06 single point with band energies (32 atoms, 3×3×3 k-mesh, bands at 3 k-points): 59 s on 16 vCPUs (AMD EPYC).", "Our DFT code, r²SCAN single point with band energies (32 atoms, 4×4×4 k-mesh, bands at 4 k-points): 7 s on 4 vCPUs (AMD EPYC).", "Our DFT code, r²SCAN DFPT Γ-point phonons, permittivity and Born charges with their ground state (32 atoms, 32 k-points, further k-points of its own for the field's response): 29 s on 16 vCPUs (AMD EPYC).", "pydefect, finite-size charge corrections, 32 runs: 2 to 4 s each on 4 vCPUs (AMD EPYC), summing to 84 s.", "Its runs, timed or not, include those on the perfect crystal, and any on an element, but not those behind its hull of competing phases."]}}